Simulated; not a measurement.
{"material": "Hf₂Si on AlGaN₂(000-1)", "family": "contacts to nitride semiconductors", "design": {"semiconductor": "AlGaN2", "face": "(000-1)", "contact": "Hf2Si"}, "name": "Hf₂Si on AlGaN₂(000-1)", "semiconductor": "AlGaN2", "semiconductor_face": "(000-1)", "contact": "Hf2Si", "contact_structure": "CuAl₂ type", "contact_space_group": "I4/mcm", "spin": "none, so any magnetic order is left out", "terminating_element": null, "segregated_element": null, "method": "Periodic cells of alternating semiconductor and contact, each with two interfaces and its own orientation of the contact, which takes the strain. The learned potential PET-MAD chose each cell's endings and arrangement. Our DFT code then relaxed all but the semiconductor's middle in r²SCAN (PAW, 480 eV). A barrier joins r²SCAN's Fermi level to the bulk's HSE06 band edges through the electrostatic potential in that middle, with spin–orbit coupling in the valence edge. It is the named face's, and the interface energy is the mean of that face's and the opposite one's. The interface energy is against the bulk semiconductor and the strained contact, whose strain energy is the learned potential's, at the chemical potentials given, which are in the middle of any range that is left free, and against the pure element for any added atoms. That with no reservoir has each cell at the potentials that favour it least, of those that the two crystals allow with the difference between the two mixed elements held as given. A relaxation has settled once its forces are under 0.12 eV/Å and the next step promises under 0.03 eV, or once they are under 0.35 eV/Å and two steps have gained under 0.03 eV.", "check_against_measurements": {"summary": "This method failed its comparison with measurements on such contacts. Against published electron barriers of 13 contacts on GaN and AlN, it was 1.16 eV off (root mean square), though studies of n-type and p-type layers differ by more than that among themselves. Within one study, the difference between two contacts was 1.00 eV off, which is worse than the 0.42 eV of predicting none. AlGaN₂, BN, most compounds and interface energies are unchecked. That comparison came before the search was made to favour stoichiometric faces, and a rerun of most of its cases was still worse than predicting none. The calculated gaps of GaN and AlN are 3.15 and 5.61 eV, against a measured 3.43 (Liu et al., MRS Proceedings) and 6.02 (Physical Review B 82, 075208, 2010). So these values are this method's, and aren't known to be a real contact's.", "properties": {}}, "notes": ["across this face the ordered alloy is a stack of pure planes, and each face is tried with only three of its four endings, so which parent compound's layer the contact meets, and a surplus of up to a plane, needn't be a preference", "on this polar face the barrier is rough, as the potential's slope in the semiconductor's middle is followed in a straight line to the face", "every interface is clean and at 0 K; the search lets the outer 3 to 4 Å of each crystal mix, which for a reactive metal can take up most or all of the contact, as that may be only 11 Å thick", "the search is short and can miss the lowest arrangement, and the barriers have no image lowering or band bending", "the k-mesh is shifted to leave out the zone's centre, so states at a band's very edge aren't sampled; a negative barrier means that the Fermi level lies in the band, and its size is rough", "VASP supplied the band edges' small steps from the k-mesh to the true extrema, and the spin–orbit shift", "the two mixed elements' chemical potentials differ as the energies of formation of AlN and GaN do, or as nearly as the contact allows", "in choosing the cells, any more or less N than a stoichiometric face has was priced at whichever end of the semiconductor's range of chemical potentials favours it least", "AlGaN₂ is an ordered crystal, which stands for the alloy with equal parts", "the search could add or remove outer atoms, so the element that meets the contact needn't be the one that usually ends this face"], "caution": "Some of these results are doubtful; see the notes after them.", "electron_barrier_eV": 1.45, "hole_barrier_eV": 2.73, "hse06_band_gap_eV": 4.18, "interface_energy_J_per_m2": -0.64, "interface_energy_with_no_reservoir_J_per_m2": 0.96, "values_are": "means over the cells", "cells_without_a_result": 0, "barrier_standard_error_eV": 0.27, "barrier_standard_error_is": "from the 0.27 eV by which such a contact's cells usually scatter", "chemical_potentials_against_the_elements_eV": {"Al": -2.6, "Ga": -0.65, "N": -0.65, "Hf": -0.59, "Si": -1.18}, "cells": [{"contact_face": "(100)", "contact_strains_percent": [5.4, -4.1], "area_angstrom2": 34.3, "formula": "Al16Ga16Hf17N38Si6", "electron_barrier_eV": 1.45, "hole_barrier_eV": 2.73, "interface_energy_J_per_m2": -0.64, "rough_electron_barrier_at_the_opposite_face_eV": 1.55, "k_mesh": [6, 4, 1], "largest_force_eV_per_angstrom": 0.114, "relaxation_settled": true, "thickest_mixed_layer_angstrom": 1.6, "contact_atoms": 23, "contact_atoms_over_3.6_angstrom_from_the_semiconductors": 8, "structure_from_the_learned_potential": {"lattice_angstrom": [[4.718, 2.724, 0.0], [-3.145, 5.448, 0.0], [-2.091, 0.19, 34.376]], "species": ["Hf", "Hf", "Si", "Si", "Hf", "Hf", "Hf", "Hf", "N", "N", "N", "N", "Hf", "Ga", "N", "N", "N", "N", "Ga", "Ga", "Ga", "Al", "Al", "Al", "Al", "N", "N", "N", "N", "Ga", "Ga", "Ga", "Ga", "N", "N", "N", "N", "Al", "Al", "Al", "Al", "N", "N", "N", "N", "Ga", "Ga", "Ga", "Ga", "N", "N", "N", "N", "Al", "Al", "Al", "Al", "N", "N", "N", "N", "Ga", "Ga", "Ga", "Ga", "N", "N", "N", "N", "Al", "Al", "Al", "Al", "N", "N", "N", "N", "Hf", "Hf", "N", "N", "Hf", "Hf", "Si", "Si", "Hf", "Hf", "Hf", "Hf", "Si", "Si", "Hf", "Hf"], "cartesian_positions_angstrom": [[-1.172, 1.354, -14.465], [0.164, 4.434, -14.548], [0.414, 6.939, -13.388], [-2.146, 5.529, -13.364], [1.15, 2.671, -12.511], [-2.021, 3.095, -12.085], [-0.488, 5.639, -11.226], [4.308, 2.822, -10.802], [2.597, 3.805, -11.453], [-0.239, 3.562, -10.978], [1.343, 6.072, -10.038], [1.276, 1.098, -9.984], [1.425, 3.9, -9.84], [1.558, 0.936, -8.066], [1.58, 2.747, -7.35], [-0.017, 5.524, -7.313], [3.076, 5.367, -7.261], [0.099, -0.064, -7.263], [1.588, 6.344, -8.039], [-0.09, 3.643, -7.358], [3.359, 3.57, -8.098], [-1.632, 2.672, -5.345], [-0.004, 5.519, -5.363], [0.028, -0.01, -5.379], [1.62, 2.709, -5.395], [1.572, 6.356, -4.806], [-1.574, 6.372, -4.82], [3.16, 3.606, -4.818], [-0.006, 3.639, -4.948], [1.573, 6.356, -2.846], [-1.573, 6.356, -2.846], [3.145, 3.632, -2.846], [0.0, 3.632, -2.846], [-1.573, 2.724, -2.178], [0.0, 5.448, -2.178], [0.0, 0.0, -2.178], [1.573, 2.724, -2.178], [-1.573, 2.724, -0.286], [0.0, 5.448, -0.286], [0.0, 0.0, -0.286], [1.573, 2.724, -0.286], [1.573, 6.356, 0.286], [-1.573, 6.356, 0.286], [3.145, 3.632, 0.286], [0.0, 3.632, 0.286], [1.573, 6.356, 2.252], [-1.573, 6.356, 2.252], [3.145, 3.632, 2.252], [0.0, 3.632, 2.252], [-1.573, 2.724, 2.919], [0.0, 5.448, 2.919], [0.0, 0.0, 2.919], [1.573, 2.724, 2.919], [-1.574, 2.727, 4.801], [0.002, 5.446, 4.801], [0.002, 0.0, 4.802], [1.574, 2.726, 4.802], [1.569, 6.356, 5.401], [-1.569, 6.356, 5.392], [3.147, 3.635, 5.392], [-0.002, 3.629, 5.401], [-1.557, 6.36, 7.331], [3.154, 3.647, 7.331], [-0.011, 3.623, 7.347], [1.558, 6.354, 7.347], [0.013, 0.015, 8.017], [1.59, 2.732, 8.017], [-0.012, 5.43, 8.046], [3.123, 5.45, 8.05], [-3.076, 5.44, 9.865], [1.599, 2.792, 9.866], [-0.008, 5.358, 9.916], [3.063, 5.49, 9.921], [-0.011, 3.535, 10.528], [1.478, 6.396, 10.526], [1.618, 0.969, 10.593], [3.218, 3.645, 10.597], [-0.057, 1.847, 12.175], [0.004, 7.191, 12.17], [-1.448, 2.852, 13.248], [0.172, 5.495, 13.262], [1.714, 4.23, 13.357], [-1.769, 4.815, 13.38], [1.353, 1.81, 14.492], [3.818, 2.995, 14.492], [-0.936, 2.848, 15.466], [0.423, 5.939, 15.465], [-2.417, 5.617, 16.611], [2.08, 3.285, 16.594], [-0.194, 4.405, 17.681], [2.132, 5.784, 17.678], [-0.311, 1.867, 18.802], [-0.122, 6.981, 18.744]]}, "structure_relaxed_in_r2scan": {"lattice_angstrom": [[4.718, 2.724, 0.0], [-3.145, 5.448, 0.0], [-2.262, 0.414, 34.455]], "species": ["Hf", "Hf", "Si", "Si", "Hf", "Hf", "Hf", "Hf", "N", "N", "N", "N", "Hf", "Ga", "N", "N", "N", "N", "Ga", "Ga", "Ga", "Al", "Al", "Al", "Al", "N", "N", "N", "N", "Ga", "Ga", "Ga", "Ga", "N", "N", "N", "N", "Al", "Al", "Al", "Al", "N", "N", "N", "N", "Ga", "Ga", "Ga", "Ga", "N", "N", "N", "N", "Al", "Al", "Al", "Al", "N", "N", "N", "N", "Ga", "Ga", "Ga", "Ga", "N", "N", "N", "N", "Al", "Al", "Al", "Al", "N", "N", "N", "N", "Hf", "Hf", "N", "N", "Hf", "Hf", "Si", "Si", "Hf", "Hf", "Hf", "Hf", "Si", "Si", "Hf", "Hf"], "cartesian_positions_angstrom": [[-0.997, 1.12, -14.556], [0.368, 4.266, -14.601], [0.53, 6.715, -13.396], [-1.958, 5.294, -13.333], [1.282, 2.507, -12.672], [-1.993, 2.776, -12.115], [-0.189, 5.169, -10.87], [4.401, 2.918, -10.922], [2.444, 3.586, -11.357], [-0.17, 2.812, -11.101], [1.362, 6.374, -10.145], [1.471, 0.685, -9.766], [1.426, 2.736, -9.733], [1.574, 0.787, -7.77], [1.562, 2.713, -7.405], [0.057, 5.506, -7.19], [3.111, 5.459, -7.303], [0.007, -0.086, -7.216], [1.56, 6.331, -8.109], [-0.126, 3.777, -7.965], [3.329, 3.668, -8.073], [-1.582, 2.723, -5.405], [0.022, 5.461, -5.33], [-0.013, -0.025, -5.352], [1.57, 2.735, -5.452], [1.588, 6.349, -4.769], [-1.58, 6.369, -4.818], [3.131, 3.629, -4.824], [0.0, 3.628, -4.825], [1.573, 6.356, -2.846], [-1.573, 6.356, -2.846], [3.145, 3.632, -2.846], [0.0, 3.632, -2.846], [-1.573, 2.724, -2.178], [0.0, 5.448, -2.178], [0.0, 0.0, -2.178], [1.573, 2.724, -2.178], [-1.573, 2.724, -0.286], [0.0, 5.448, -0.286], [0.0, 0.0, -0.286], [1.573, 2.724, -0.286], [1.573, 6.356, 0.286], [-1.573, 6.356, 0.286], [3.145, 3.632, 0.286], [0.0, 3.632, 0.286], [1.573, 6.356, 2.252], [-1.573, 6.356, 2.252], [3.145, 3.632, 2.252], [0.0, 3.632, 2.252], [-1.573, 2.724, 2.919], [0.0, 5.448, 2.919], [0.0, 0.0, 2.919], [1.573, 2.724, 2.919], [-1.575, 2.726, 4.811], [-0.001, 5.445, 4.811], [0.001, -0.001, 4.812], [1.573, 2.725, 4.812], [1.567, 6.354, 5.391], [-1.571, 6.357, 5.383], [3.148, 3.634, 5.383], [-0.003, 3.628, 5.391], [-1.556, 6.36, 7.339], [3.157, 3.644, 7.34], [-0.013, 3.62, 7.357], [1.556, 6.35, 7.356], [0.018, 0.011, 7.993], [1.59, 2.733, 7.994], [-0.014, 5.429, 8.022], [3.121, 5.446, 8.024], [-3.08, 5.431, 9.869], [1.59, 2.79, 9.87], [-0.005, 5.36, 9.927], [3.068, 5.487, 9.93], [-0.019, 3.538, 10.483], [1.48, 6.387, 10.485], [1.615, 0.981, 10.547], [3.231, 3.631, 10.545], [-0.065, 1.796, 12.185], [-0.051, 7.213, 12.181], [-1.435, 2.834, 13.228], [0.168, 5.518, 13.247], [1.701, 4.263, 13.47], [-1.745, 4.786, 13.469], [1.346, 1.785, 14.552], [3.799, 3.002, 14.553], [-0.917, 2.846, 15.53], [0.433, 5.954, 15.536], [-2.422, 5.598, 16.686], [2.064, 3.282, 16.684], [-0.198, 4.395, 17.728], [2.16, 5.791, 17.731], [-0.312, 1.86, 18.815], [-0.102, 6.945, 18.793]]}}], "notes_on_the_results": {"notes": ["in cell 1 one or more of the contact's atoms have at least four N neighbours, as in their nitride, which the mixed layer's thickness can miss; the barrier is that of this reacted interface", "in cell 1 the two interfaces together hold much more N than the semiconductor's formula gives, as the search could add and remove atoms; a real contact with less N to draw on could have another barrier", "in its cell the two crystals have mixed, so the interface isn't abrupt: the barrier there is that of the mixed layer found, and not of the contact's own crystal and face, and the interface energy includes the heat of that reaction, as far as this thin cell and short search let it go", "the search could add or remove atoms at the chemical potentials given, as if from a reservoir, and the interface energy includes what that gained; had the two crystals been their only source, with pure elements left over or the alloy's proportions shifted, the same cells would give 0.96 J/m², or less if those elements reacted in turn"]}, "run_times": ["structure search with the learned potential PET-MAD, 4 runs (65 to 137 atoms): 382 to 759 s each on 16 vCPUs (AMD EPYC, Intel Xeon).", "r²SCAN relaxation in our DFT code (93 atoms): 223 s on 16 vCPUs (AMD EPYC).", "r²SCAN single point in our DFT code (93 atoms): 264 s on 16 vCPUs (AMD EPYC)."]}